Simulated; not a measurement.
{"formula": "Rb2Cd3(SO4)3(OH)2·2H2O", "space_group": "Cmc2_1", "property": "electric field gradients and quadrupole couplings", "method": {"name": "r²SCAN", "program": "dft", "known_error": "In our tests on 74 crystals, 83 quadrupole couplings of various elements lay typically 10% from the measured ones, and within 25% four times in five, though small ones can be far off."}, "notes": ["The gradients are for atoms at rest. Vzz is the tensor's principal value of largest size. A coupling is the size of eQVzz/h, for the isotope's tabulated quadrupole moment Q (Stone, IAEA, INDC(NDS)-0833, 2021). A site's number counts its element's sites in the structure's order.", "Our tests had no ²H. Where water or a CH₃, NH₃ or NH₄ group turns, a measured coupling is an average, and can be far smaller.", "The remaining notes are on the crystal's structure and ground state.", "The gap in r²SCAN is typically 20 to 30% too narrow, by our tests."], "caution": "Some of these results are doubtful; see the notes after them.", "values": {"sites": {"Rb": {"Vzz_1e21_V_per_m2": 3.37, "asymmetry": 0.52, "Vzz_axis": "at 83° to its shortest bond (to O)", "isotope": "87Rb", "quadrupole_coupling_size_MHz": 10.9, "highest_NQR_line_MHz": 5.68}, "Cd1": {"Vzz_1e21_V_per_m2": 4.35, "asymmetry": 0.9}, "Cd2": {"Vzz_1e21_V_per_m2": 4.35, "asymmetry": 0.48}, "H1": {"Vzz_1e21_V_per_m2": 4.37, "asymmetry": 0.04, "isotope": "2H", "quadrupole_coupling_size_MHz": 0.302, "highest_NQR_line_MHz": 0.229}, "H2": {"Vzz_1e21_V_per_m2": 4.36, "asymmetry": 0.05, "isotope": "2H", "quadrupole_coupling_size_MHz": 0.302, "highest_NQR_line_MHz": 0.23}, "H3": {"Vzz_1e21_V_per_m2": 3.87, "asymmetry": 0.1, "isotope": "2H", "quadrupole_coupling_size_MHz": 0.268, "highest_NQR_line_MHz": 0.207}, "H4": {"Vzz_1e21_V_per_m2": 3.09, "asymmetry": 0.14, "isotope": "2H", "quadrupole_coupling_size_MHz": 0.213, "highest_NQR_line_MHz": 0.167}, "S1": {"Vzz_1e21_V_per_m2": 0.93, "asymmetry": 0.17, "isotope": "33S", "quadrupole_coupling_size_MHz": 1.57, "highest_NQR_line_MHz": 0.787}, "S2": {"Vzz_1e21_V_per_m2": -1.07, "asymmetry": 0.64, "isotope": "33S", "quadrupole_coupling_size_MHz": 1.79, "highest_NQR_line_MHz": 0.953}, "O1": {"Vzz_1e21_V_per_m2": 13.3, "asymmetry": 0.24, "isotope": "17O", "quadrupole_coupling_size_MHz": 8.22, "highest_NQR_line_MHz": 2.44}, "O2": {"Vzz_1e21_V_per_m2": 13.9, "asymmetry": 0.15, "isotope": "17O", "quadrupole_coupling_size_MHz": 8.61, "highest_NQR_line_MHz": 2.57}, "O3": {"Vzz_1e21_V_per_m2": 10.2, "asymmetry": 0.33, "isotope": "17O", "quadrupole_coupling_size_MHz": 6.29, "highest_NQR_line_MHz": 1.85}, "O4": {"Vzz_1e21_V_per_m2": 12.1, "asymmetry": 0.03, "isotope": "17O", "quadrupole_coupling_size_MHz": 7.48, "highest_NQR_line_MHz": 2.24}, "O5": {"Vzz_1e21_V_per_m2": 13.3, "asymmetry": 0.12, "isotope": "17O", "quadrupole_coupling_size_MHz": 8.23, "highest_NQR_line_MHz": 2.46}, "O6": {"Vzz_1e21_V_per_m2": 13.8, "asymmetry": 0.15, "isotope": "17O", "quadrupole_coupling_size_MHz": 8.53, "highest_NQR_line_MHz": 2.55}, "O7": {"Vzz_1e21_V_per_m2": -12.8, "asymmetry": 0.85, "isotope": "17O", "quadrupole_coupling_size_MHz": 7.92, "highest_NQR_line_MHz": 2.14}, "O8": {"Vzz_1e21_V_per_m2": 14.1, "asymmetry": 0.05, "isotope": "17O", "quadrupole_coupling_size_MHz": 8.73, "highest_NQR_line_MHz": 2.62}, "O9": {"Vzz_1e21_V_per_m2": 13.8, "asymmetry": 0.25, "isotope": "17O", "quadrupole_coupling_size_MHz": 8.53, "highest_NQR_line_MHz": 2.53}, "O10": {"Vzz_1e21_V_per_m2": 13.3, "asymmetry": 0.1, "isotope": "17O", "quadrupole_coupling_size_MHz": 8.23, "highest_NQR_line_MHz": 2.46}}}, "structure": {"cell": {"a": 18.438, "b": 8.113, "c": 10.268}, "sites": [["Rb", "8b", 0.1871, 0.0418, 0], ["Cd", "4a", 0, 0.1857, 0.2677], ["Cd", "8b", 0.0941, 0.4655, 0.5572], ["H", "4a", 0, 0.4319, 0.3886], ["H", "4a", 0, 0.4508, 0.7502], ["H", "8b", 0.0897, 0.1823, 0.7169], ["H", "8b", 0.1696, 0.2504, 0.7234], ["S", "4a", 0, 0.1904, 0.9387], ["S", "8b", 0.181, 0.3003, 0.2759], ["O", "4a", 0, 0.0806, 0.0536], ["O", "4a", 0, 0.0905, 0.8157], ["O", "4a", 0, 0.3421, 0.4502], ["O", "4a", 0, 0.4599, 0.188], ["O", "8b", 0.066, 0.2941, 0.9362], ["O", "8b", 0.125, 0.1679, 0.2695], ["O", "8b", 0.1286, 0.2278, 0.664], ["O", "8b", 0.1629, 0.422, 0.3776], ["O", "8b", 0.1858, 0.3837, 0.1465], ["O", "8b", 0.2514, 0.223, 0.3058]], "relaxed_in": "r²SCAN", "starting_structure": "a calculated one from the Materials Project"}, "ground_state": {"method": "r²SCAN", "program": "dft", "energy_above_hull_meV_per_atom": 12, "magnetic_order": "none"}, "notes_on_the_results": {"notes": ["Where the asymmetry is near 1, Vzz's sign and axis say little."]}, "run_times": {"this_property": ["r²SCAN single point with electric field gradients (60 atoms, 48 k-points): 30 s on 16 vCPUs (AMD EPYC)."]}}